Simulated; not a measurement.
{"formula": "CaAg", "space_group": "Cmcm", "property": "relaxed structure and formation energy", "method": {"name": "r²SCAN", "program": "dft", "known_error": "On alloys and other crystals with few anions or none in our tests, it missed measured formation enthalpies by 0.05 eV per atom and volumes by 1.5% on average."}, "notes": ["A learned potential took the relaxation's first steps, and DFT finished it. No distortion of lower symmetry was looked for, except any that an order of spins or orbitals brings, so the crystal may be unstable against one.", "The hull is built from a list of measured and predicted phases of these elements, in the same method. Most of those were relaxed by a learned potential and then loosely by DFT, which in a few left the potential's cell as it was.", "In our tests the cohesive energies of 22 transition metals missed by 0.4 eV per atom on average, and a compound carries its elements' errors in proportion.", "The states at the Fermi level are averaged over about 0.1 eV.", "The formation energy is relative to fcc Ca and fcc Ag."], "values": {"formation_energy_eV_per_atom": -0.306, "energy_above_hull_meV_per_atom": 0, "cohesive_energy_eV_per_atom": 2.78, "band_gap_eV": 0.0, "states_at_fermi_level_per_eV_per_atom": 0.62, "unenhanced_sommerfeld_coefficient_mJ_per_K2_per_mol_of_atoms": 1.47, "density_g_per_cm3": 4.58, "volume_Å3_per_atom": 26.8, "magnetic_order": "none", "dimensions_of_bonding": 3, "is_polar": false, "nearest_neighbours_Å": {"Ag–Ag": 2.85, "Ca–Ag": 3.18}, "neighbours": {"Ca": "7 Ag (2 at 3.18, 4 at 3.19 and 1 at 3.22 Å) and 6 Ca (4 at 3.94 and 2 at 3.95 Å)", "Ag": "2 Ag at 2.85 Å (109° apart) and 7 Ca (2 at 3.18, 4 at 3.19 and 1 at 3.22 Å)"}, "lowest_mixture_of_other_formulas": [{"formula": "Ca5Ag4", "space_group": "P2_1/c", "share_of_atoms": 0.75, "formation_energy_eV_per_atom": -0.273, "structure_is_by_analogy": true}, {"formula": "CaAg2", "space_group": "Imma", "share_of_atoms": 0.25, "formation_energy_eV_per_atom": -0.28, "structure_is_from": "the Materials Project"}], "energy_above_that_mixture_meV_per_atom": -31}, "measured": ["Measured at an unlisted temperature: a = 4.058 Å, b = 11.457 Å and c = 4.654 Å (Merlo, Journal of the Less Common Metals, 1982; COD 1509163). The relaxed volume is 0.9% smaller. In the measured cell, the relaxed fractional coordinates put every atom within 0.01 Å of its measured place.", "The measured enthalpy of formation is −0.29 eV per atom, by solution calorimetry, taken here to be of the form with space group Cmcm (quoted by Antonyshyn et al., Science and Technology of Advanced Materials, 2019).", "The measured melting point is 938 K (quoted by Ivanov et al., French-Ukrainian Journal of Chemistry, 2021).", "A measured enthalpy of formation is usually for about 298 K, and from the elements in their standard states. It includes zero-point motion and the heat that the compound and its elements take up from 0 K, which a calculated formation energy leaves out.", "Measured: formation enthalpy -56 kJ/mol, or -0.29 eV per atom (by solution calorimetry).", "Measured: formation enthalpy -56 kJ/mol (by solution calorimetry).", "Measured: volume 27.05 Å³/atom (diffraction)."], "structure": {"cell": {"a": 4.102, "b": 11.287, "c": 4.63}, "sites": [["Ca", "4c", 0, 0.1416, 0.25], ["Ag", "4c", 0, 0.4267, 0.25]], "relaxed_in": "r²SCAN", "before_relaxation": {"source": "a measured one from the Crystallography Open Database", "space_group": "Cmcm", "cell": {"a": 4.058, "b": 11.457, "c": 4.654}, "sites": [["Ca", "4c", 0, 0.1424, 0.25], ["Ag", "4c", 0, 0.426, 0.25]]}}, "notes_on_the_results": {"notes": ["Another structure of this formula, one built by analogy with a form of SrAg, in space group Pnma, lies 2 meV per atom below the crystal, which counts as a tie, and has nearly the same volume.", "The relaxed crystal is itself among the listed phases, one from the Materials Project, and the Materials Project or the COD lists a sample in its space group.", "No lower state came from starting with parallel or opposed spins."]}, "run_times": {"relaxation_and_ground_state": ["r²SCAN single point, 9 runs: from 3 s (4 atoms, 320 k-points, light settings) to 44 s (8 atoms, 160 k-points, spin-polarised, light settings) on 4 vCPUs, summing to 2.6 min.", "r²SCAN single point, 2 runs (8 atoms, 192 k-points, spin-polarised, light settings): 17 to 34 s each on 16 vCPUs (AMD EPYC).", "r²SCAN relaxation (4 atoms, 420 k-points, 6 steps): 24 s on 4 vCPUs (AMD EPYC).", "r²SCAN relaxation (4 atoms, 1,944 k-points, 6 steps): 53 s on 16 vCPUs (AMD EPYC).", "r²SCAN single point with band energies (4 atoms, 420 k-points, bands at 318 k-points): 17 s on 4 vCPUs (Intel Xeon).", "Together these used 41 vCPU-minutes."]}}